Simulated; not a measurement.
{"formula": "Ta3Al2C", "space_group": "P4_132", "property": "electron–phonon coupling and superconductivity", "method": {"name": "Harmonic phonons and their coupling to the electrons by linear response in r²SCAN, without spin–orbit coupling, and then the isotropic Eliashberg equations, with an assumed μ* of 0.13, the conventional value (arXiv:cond-mat/9604124), which we take at the phonons' root mean square energy", "program": "dft", "known_error": "In our tests on 39 superconductors it gave 0.3 to 5.5 times the measured transition temperature, and typically 1.3 times, on 20 its λ was typically 1.5 times the value inferred from experiment, and a few metals that hardly superconduct, or don't, got transitions of up to 12 K."}, "notes": ["The mesh of phonons stands for a supercell 12 Å wide. The electrons' smearing of 0.4 eV, with which the phonons were calculated, can hide a weak charge-density wave. For the sums over the Fermi surface, the phonons and their coupling were interpolated onto a much denser mesh.", "Spin–orbit coupling is left out, which may matter with Ta.", "A transition temperature of zero means that none was found down to 0.1 K."], "structure": {"cell": {"a": 7.059}, "sites": [["Ta", "12d", 0.125, 0.2049, 0.4549], ["Al", "8c", 0.0704, 0.0704, 0.0704], ["C", "4a", 0.375, 0.375, 0.375]], "relaxed_in": "r²SCAN", "starting_structure": "a calculated one from the Materials Project"}, "values": {"electron_phonon_coupling_lambda": 0.3, "lambda_by_the_element_that_moves": {"Ta": 0.24, "Al": 0.04, "C": 0.02}, "three_lowest_branches_share_of_lambda_percent": 6, "most_strongly_coupled_share_of_the_zone_that_gives_half_of_lambda_percent": 46, "superconducting_temperature_K": 0.0, "superconducting_temperature_at_other_mu_star_K": {"0.10": 0.11, "0.16": 0}, "superconducting_temperature_anisotropic_K": 0.0, "sommerfeld_coefficient_with_phonon_enhancement_mJ_per_K2_per_mol_of_formula_units": 5.2, "states_of_both_spins_at_fermi_level_per_eV_per_atom": 0.28, "plasma_energy_eV": 2.2, "root_mean_square_fermi_speed_1e6_m_per_s": 0.31, "coupling_weighted_logarithmic_mean_phonon_energy_meV": 20, "coupling_weighted_root_mean_square_phonon_energy_meV": 29, "lambda_times_mean_square_phonon_energy_meV2": 250, "phonon_energy_below_which_half_of_lambda_lies_meV": 18, "highest_phonon_energy_meV": 88}, "ground_state": {"method": "r²SCAN", "program": "dft", "energy_above_hull_meV_per_atom": 0, "magnetic_order": "none"}, "notes_on_the_results": {"notes": ["With an eighth of the points on the mesh for the Fermi surface, λ comes out 9% lower. That is usually mostly the coarser mesh's own error, and no error bar. The full mesh's density of states is within 3% of the converged one. There were 2 runs, in which the phonons' mesh, the k-points and the Fermi surface's mesh stood for supercells of the following widths. At 12, 37 and 98 Å, the Fermi surface wasn't well resolved, and λ was 0.28. The run at 12, 37 and 147 Å gave this result. The phonons' own mesh wasn't refined. At q = (0.5, 0, 0) and q = (0.5, 0.5, 0.5) in the reciprocal axes of the cell that is given, where a distortion would double the primitive cell, the phonons are merely interpolated, so an instability there could be missed."]}, "run_times": {"this_property": ["r²SCAN single point, 2 runs (24 atoms): 9 s (32 k-points) and 26 s (256 k-points) on 4 vCPUs (AMD EPYC).", "r²SCAN relaxation (24 atoms, 108 k-points, 3 steps): 8 s on 16 vCPUs (AMD EPYC).", "r²SCAN DFPT electron–phonon coupling with its ground state, Boltzmann resistivity and Eliashberg equations, 2 runs (24 atoms, 108 k-points, 4-point q-mesh): 2.6 h (2,048-point fine k- and q-mesh) and 4.0 h (6,912-point fine k- and q-mesh) on 60 vCPUs (Intel Xeon).", "Together these used 394 vCPU-hours."]}}